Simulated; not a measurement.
{"formula": "C11H14N3O5P", "space_group": "P-1", "property": "effective masses", "method": {"name": "r²SCAN+rVV10 without spin–orbit coupling or phonons, as the bare bands' conductivity masses, averaged over each edge's carriers at 300 K", "program": "The DFT code and BoltzTraP2 26.3.1"}, "notes": ["A carrier's mass is the harmonic mean over directions.", "The distance to the next band is the least at one k-point, among the states within 0.1 eV of the edge.", "A density-of-states mass gives the effective density of states at 300 K, and can lie under the conductivity mass where a band isn't parabolic.", "Values are capped at 50 mₑ. A heavier mass is only rough, and the interpolation's noise can make it far too light.", "Coordinates of k are in the reciprocal axes of the conventional cell.", "The remaining notes are on the crystal's structure and ground state.", "In a crystal of molecules, the gap in r²SCAN+rVV10 was typically 35 to 45% narrower than by G₀W₀ in our tests."], "structure": {"cell": {"a": 8.112, "b": 8.5, "c": 9.865, "alpha": 77.92, "beta": 75.61, "gamma": 81.97}, "sites": [["C", "2i", 0.0137, 0.3111, 0.2372], ["C", "2i", 0.0143, 0.1414, 0.762], ["C", "2i", 0.0265, 0.2961, 0.0975], ["C", "2i", 0.0956, 0.8632, 0.3395], ["C", "2i", 0.1456, 0.3627, 0.2787], ["C", "2i", 0.1761, 0.3326, -0.0032], ["C", "2i", 0.2713, 0.9226, 0.2679], ["C", "2i", 0.2941, 0.3994, 0.1767], ["C", "2i", 0.3099, 0.3843, 0.0362], ["C", "2i", 0.3817, 0.917, 0.3753], ["C", "2i", 0.4177, 0.743, 0.4498], ["H", "2i", 0.0303, 0.9399, 0.4166], ["H", "2i", 0.0309, 0.0226, 0.8277], ["H", "2i", 0.0441, 0.7697, 0.1706], ["H", "2i", 0.0811, 0.7419, 0.9299], ["H", "2i", 0.1396, 0.177, 0.7022], ["H", "2i", 0.1331, 0.3736, 0.3882], ["H", "2i", 0.1877, 0.3231, 0.8869], ["H", "2i", 0.2523, 0.0486, 0.2157], ["H", "2i", 0.3649, 0.1042, 0.4651], ["H", "2i", 0.3984, 0.437, 0.2092], ["H", "2i", 0.3773, 0.3478, 0.4879], ["H", "2i", 0.4262, 0.4117, 0.9572], ["H", "2i", 0.505, 0.9611, 0.317], ["H", "2i", 0.4783, 0.6721, 0.3662], ["P", "2i", 0.2229, 0.6476, 0.534], ["O", "2i", 0.1151, 0.6971, 0.4164], ["O", "2i", 0.1348, 0.7358, 0.6644], ["O", "2i", 0.2421, 0.4695, 0.5763], ["O", "2i", 0.2963, 0.0143, 0.4753], ["O", "2i", 0.4734, 0.2681, 0.456], ["N", "2i", 0.3459, 0.8944, 0.9236], ["N", "2i", 0.3498, 0.8668, 0.0406], ["N", "2i", 0.3674, 0.8222, 0.1626]], "relaxed_in": "r²SCAN+rVV10", "starting_structure": "a measured one from the Crystallography Open Database"}, "values": {"electron_mass_mₑ": 29, "electron_masses_by_direction_mₑ": {"at 10° from a": 13, "at 19° from c": "over 50", "at 13° from the normal to the ac plane": "over 50"}, "electron_density_of_states_mass_mₑ": 13, "effective_density_of_conduction_states_at_300_K_per_cm3": 1.2e+21, "conduction_bottom_at": "zone-boundary point k = (0.5, 0.5, 0.5)", "distance_to_the_next_conduction_band_eV": 0.0, "hole_mass_mₑ": 35, "hole_masses_by_direction_mₑ": {"at 4° from [1−11]": 21, "at 17° from [11−1]": 32, "at 14° from [011]": "over 50"}, "hole_density_of_states_mass_mₑ": 14, "effective_density_of_valence_states_at_300_K_per_cm3": 1.3e+21, "valence_top_at": "zone-boundary point k = (0, 0.5, 0.5)", "distance_to_the_next_valence_band_eV": 0.07}, "ground_state": {"method": "r²SCAN+rVV10", "program": "dft", "energy_above_hull_meV_per_atom": 332, "magnetic_order": "none"}, "notes_on_the_results": {"notes": ["Electrons, whose edge lies at the zone-boundary point k = (0.5, 0.5, 0.5): 13.0 mₑ at 10° from a, 67 at 19° from c and 88 at 13° from the normal to the ac plane, with a harmonic mean of 29.1. Their density-of-states mass, with all bands and valleys, is 13.2 mₑ. At the edge's own wavevector, the next band lies 0.08 eV higher. Among the states within 0.1 eV of the edge, that vertical distance falls to zero.", "Holes, whose edge lies at the zone-boundary point k = (0, 0.5, 0.5): 21.0 mₑ at 4° from [1−11], 31.7 at 17° from [11−1] and 150 at 14° from [011], with a harmonic mean of 35.0. Their density-of-states mass, with all bands and valleys, is 13.8 mₑ. At the edge's own wavevector, the next band lies 0.19 eV lower. Among the states within 0.1 eV of the edge, that vertical distance falls to about 0.07 eV.", "The remaining notes are on the crystal's structure and ground state.", "Its volume ends 5% smaller than in the measured structure from which it began. The calculation leaves out thermal and zero-point expansion."], "on_the_method": {"known_error": "We have no test on crystals of molecules or on bands as narrow as its electrons' and holes', whose masses depend strongly on the functional, and whose real carriers often hop as small polarons."}}, "run_times": {"this_property": ["r²SCAN+rVV10 single point with band energies, 4 runs (68 atoms, 18 k-points): from 27 s (bands at 51 k-points) to 1.8 min (bands at 320 k-points) on 16 vCPUs, summing to 3.3 min.", "BoltzTraP2, band interpolation and Boltzmann transport (68 atoms, 8 bands, 79 irreducible k-points): 6 s on 4 vCPUs (Intel Xeon).", "Together these used 54 vCPU-minutes."]}}